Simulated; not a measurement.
{"formula": "Sr2AuSn3", "space_group": "Fmmm", "property": "electric field gradients and quadrupole couplings", "method": {"name": "r²SCAN", "program": "dft", "known_error": "These runs use's own PAW data, which differ from the ground state's."}, "notes": ["The gradients are for atoms at rest. Vzz is the tensor's principal value of largest size. A coupling is the size of eQVzz/h, for the isotope's tabulated quadrupole moment Q (Stone, IAEA, INDC(NDS)-0833, 2021). A site's number counts its element's sites in the structure's order.", "Spin–orbit coupling is left out, which can move the gradients at and beside Au and Sn. In our tests it moved some heavy elements' by next to nothing, and Bi's in Bi₂Se₃ by over half."], "caution": "Some of these results are doubtful; see the notes after them.", "values": {"sites": {"Sr1": {"Vzz_1e21_V_per_m2": -0.59, "asymmetry": 0.85, "isotope": "87Sr", "quadrupole_coupling_size_MHz": 4.34, "highest_NQR_line_MHz": 0.679}, "Sr2": {"Vzz_1e21_V_per_m2": 1.05, "asymmetry": 0.16, "isotope": "87Sr", "quadrupole_coupling_size_MHz": 7.72, "highest_NQR_line_MHz": 1.28}, "Au": {"Vzz_1e21_V_per_m2": 21.5, "asymmetry": 0.03, "Vzz_axis": "along a", "isotope": "197Au", "quadrupole_coupling_size_MHz": 284, "highest_NQR_line_MHz": 142}, "Sn1": {"Vzz_1e21_V_per_m2": -13.0, "asymmetry": 0.95}, "Sn2": {"Vzz_1e21_V_per_m2": 10.9, "asymmetry": 0.71}}}, "structure": {"cell": {"a": 9.539, "b": 9.454, "c": 16.36}, "sites": [["Sr", "8f", 0.25, 0.25, 0.25], ["Sr", "8g", 0.2483, 0, 0], ["Au", "8i", 0, 0, 0.3335], ["Sn", "8i", 0, 0, 0.1712], ["Sn", "16m", 0, 0.2429, 0.4146]], "relaxed_in": "r²SCAN", "starting_structure": "a calculated one from the Alexandria database"}, "ground_state": {"method": "r²SCAN", "program": "dft", "energy_above_hull_meV_per_atom": 31, "magnetic_order": "none"}, "notes_on_the_results": {"notes": ["By Löwdin's projections in the DFT code, Au's d orbitals hold 9.67 electrons, and dxy + dx²−y² − (dxz + dyz)/2 − dz² is −0.08, with z along the axis of Vzz. These counts move charge from anions to cations, so they compare only between sites with like neighbours, and to about 0.03 electron. A positive imbalance makes Vzz more positive, but uneven p orbitals, which aren't counted, often outweigh it.", "The gradient at Au is less sure than the known error says. Those of linear gold(I) were 11 to 38% too small, and those of square-planar gold(III) up to 1.9 mm/s off, most of all where the measured one is near zero.", "At Sr1, Sr2, Sn1 and Sn2, a coarser mesh of k-points may change the gradient by up to a quarter, or by 0.04 × 10²¹ V/m² where it is small.", "Where the asymmetry is near 1, Vzz's sign and axis say little."]}, "run_times": {"this_property": ["r²SCAN single point with electric field gradients (12 atoms, 512 k-points): 72 s on 4 vCPUs (Intel Xeon).", "r²SCAN single point with electric field gradients on a coarser k-mesh as a check (12 atoms, 243 k-points): 43 s on 4 vCPUs (Intel Xeon).", "r²SCAN single point (12 atoms, 243 k-points): 16 s on 16 vCPUs (AMD EPYC).", "Together these used 12 vCPU-minutes."]}}